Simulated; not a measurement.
{"formula": "Al2O3", "space_group": "C2/m", "property": "phonon spectrum", "method": {"name": "harmonic phonons by finite displacements in r²SCAN", "program": "The DFT code for the forces and phonopy 4.13 for the interpolation, with our own scripts for the force constants and sums", "known_error": "In our tests of r²SCAN on insulators without moments, the highest optical frequency at Γ, without any longitudinal shift, was typically 1.3% from the measured one (91 crystals) and the entropy at 298 K 1.2% (62), with nine in ten within about 6 and 4%, but one soft polar mode was 30% too low."}, "notes": ["The force constants are from frozen waves at 6 distinct wavevectors, on a superlattice that is at least 11 Å across.", "The LO–TO splitting is from Born charges and ε∞ found by perturbation theory with r²SCAN.", "The optical frequencies at Γ are without the shift of the longitudinal modes.", "The sums over the modes are given whether or not the crystal survives to each temperature, and leave out anharmonicity and thermal expansion.", "An instability between the calculated wavevectors could be missed, as could a weak one to a uniform strain.", "The Debye temperature is that of a Debye spectrum with the same mean frequency, and can lie far from the usual one, which rests on the sound waves.", "The dispersion's lines are in the reciprocal axes of the conventional cell, and run from Γ up to the wave that doubles the primitive cell. A point with * is interpolated, which is least sure for the lowest branches, and can make a real mode imaginary. At ζ = 0 the longitudinal modes have their shift for that direction. Only the lowest and the highest modes are listed, and … stands for the rest.", "Wavevectors q are in the reciprocal axes of the conventional cell.", "The remaining notes are on the crystal's structure and ground state.", "A crystal with this formula and space group has been made, but this one began from another, predicted structure, and needn't have the same arrangement of atoms.", "The gap in r²SCAN is typically 20 to 30% too narrow, by our tests."], "structure": {"cell": {"a": 9.663, "b": 5.623, "c": 13.546, "beta": 90.57}, "sites": [["Al", "4e", 0.25, 0.25, 0], ["Al", "4i", 0.0027, 0, 0.1224], ["Al", "4i", 0.1664, 0, 0.6609], ["Al", "4i", 0.3246, 0, 0.2072], ["Al", "4i", 0.3329, 0, 0.4528], ["Al", "4i", 0.348, 0, 0.8396], ["Al", "8j", 0.0791, 0.2445, 0.34], ["O", "4i", 0.0037, 0, 0.7418], ["O", "4i", 0.1638, 0, 0.4063], ["O", "4i", 0.177, 0, 0.9165], ["O", "4i", 0.3211, 0, 0.0791], ["O", "4i", 0.3361, 0, 0.5874], ["O", "4i", 0.4945, 0, 0.7475], ["O", "8j", 0.0846, 0.2477, 0.5938], ["O", "8j", 0.0953, 0.2509, 0.0862], ["O", "8j", 0.2394, 0.2711, 0.2544]], "relaxed_in": "r²SCAN", "starting_structure": "a calculated one from the Alexandria database"}, "values": {"has_imaginary_modes": false, "highest_frequency_cm-1": 950, "optical_frequencies_at_gamma_cm-1": [102, 108, 140, 140, 206, 211, 229, 240, 241, 251, 258, 266, 270, 276, 276, 282, 284, 290, 300, 307, 309, 315, 316, 318, 325, 331, 331, 331, 343, 345, 350, 350, 352, 365, 371, 380, 384, 386, 392, 404, 405, 407, 408, 409, 416, 419, 420, 424, 431, 440, 448, 467, 469, 476, 479, 490, 496, 498, 499, 502, 502, 512, 522, 523, 532, 543, 556, 560, 566, 567, 569, 575, 578, 580, 585, 585, 591, 595, 602, 604, 606, 607, 617, 631, 631, 631, 634, 640, 643, 645, 648, 654, 656, 663, 667, 676, 679, 684, 688, 690, 707, 749, 764, 773, 790, 799, 801, 804, 804, 805, 805, 819, 840, 846, 885, 909, 917], "highest_longitudinal_frequency_at_gamma_cm-1": 950, "frequencies_at_zone_boundary_cm-1": {"q = (0, 0, 1/2)": [59, 59, 64, 67, 124, 131, 158, 159, 204, 205, 240, 250, 252, 258, 270, 276, 280, 281, 282, 286, 292, 296, 310, 312, 315, 318, 323, 326, 332, 334, 336, 340, 348, 351, 358, 362, 368, 373, 374, 384, 385, 390, 392, 393, 402, 405, 419, 421, 421, 422, 432, 443, 448, 449, 467, 469, 483, 484, 488, 489, 498, 500, 503, 507, 513, 516, 529, 543, 559, 560, 566, 566, 571, 574, 574, 575, 581, 582, 583, 595, 596, 598, 603, 610, 611, 613, 628, 631, 632, 633, 635, 649, 650, 655, 659, 662, 665, 669, 680, 685, 690, 691, 705, 729, 765, 769, 791, 799, 799, 801, 804, 804, 805, 805, 839, 841, 892, 894, 920, 933], "q = (1, 0, 1/2)": [139, 156, 196, 203, 204, 206, 210, 218, 224, 247, 251, 252, 255, 263, 276, 288, 290, 291, 298, 302, 303, 311, 311, 314, 323, 325, 325, 340, 342, 347, 352, 358, 363, 364, 370, 374, 382, 390, 396, 401, 401, 406, 414, 417, 420, 422, 423, 426, 438, 442, 446, 446, 452, 464, 465, 474, 475, 489, 489, 493, 496, 500, 504, 511, 512, 516, 519, 523, 524, 524, 528, 541, 542, 546, 557, 558, 560, 566, 572, 577, 581, 590, 591, 597, 599, 609, 615, 619, 627, 636, 650, 650, 651, 652, 663, 667, 667, 674, 679, 690, 694, 694, 716, 723, 727, 777, 789, 796, 797, 802, 804, 806, 818, 830, 841, 857, 897, 902, 910, 913], "q = (1, 0, 0)": [141, 158, 190, 194, 201, 204, 223, 228, 230, 233, 248, 258, 259, 263, 273, 280, 282, 288, 300, 300, 302, 315, 315, 316, 319, 334, 335, 345, 346, 346, 352, 356, 360, 367, 368, 370, 383, 386, 392, 394, 401, 402, 408, 411, 423, 425, 426, 431, 441, 443, 444, 447, 454, 464, 466, 476, 476, 484, 487, 490, 499, 505, 506, 508, 508, 516, 518, 521, 526, 527, 537, 538, 550, 552, 552, 555, 561, 562, 563, 575, 583, 590, 590, 595, 598, 610, 615, 619, 633, 639, 641, 647, 660, 661, 663, 666, 666, 672, 686, 686, 689, 696, 713, 716, 729, 784, 795, 796, 797, 802, 804, 806, 817, 817, 841, 868, 895, 897, 911, 914], "q = (1/2, 1/2, 0)": [170, 174, 186, 187, 203, 205, 212, 227, 227, 229, 235, 240, 256, 267, 274, 278, 284, 286, 298, 299, 307, 311, 316, 325, 332, 336, 340, 341, 348, 349, 356, 357, 360, 362, 373, 373, 380, 385, 391, 399, 404, 406, 409, 419, 422, 424, 434, 436, 437, 445, 446, 457, 461, 465, 471, 471, 476, 479, 486, 493, 494, 496, 506, 507, 508, 510, 510, 512, 521, 523, 527, 529, 531, 545, 549, 553, 562, 574, 576, 586, 588, 594, 597, 602, 612, 614, 616, 622, 627, 634, 636, 640, 652, 655, 656, 659, 667, 674, 684, 689, 691, 696, 708, 708, 744, 744, 785, 791, 802, 806, 806, 814, 820, 842, 852, 865, 893, 895, 915, 917], "q = (1/2, 1/2, 1/2)": [171, 171, 184, 190, 192, 208, 217, 222, 226, 231, 238, 247, 264, 268, 271, 278, 281, 291, 292, 299, 304, 310, 316, 325, 325, 332, 340, 345, 347, 348, 353, 357, 360, 365, 379, 381, 383, 384, 394, 397, 400, 405, 412, 415, 418, 425, 431, 438, 442, 446, 453, 456, 460, 462, 472, 472, 475, 478, 483, 490, 491, 495, 504, 506, 507, 509, 513, 513, 522, 523, 524, 528, 538, 543, 551, 557, 561, 571, 577, 581, 592, 594, 603, 605, 605, 610, 619, 622, 631, 631, 640, 641, 648, 649, 659, 661, 667, 668, 687, 690, 690, 694, 698, 720, 746, 748, 777, 792, 801, 802, 806, 818, 827, 840, 845, 872, 887, 903, 908, 920]}, "dispersion_cm-1": {"(ζ, 0, 0)": {"ζ = 0": [0, 0, 0, 102, 108, 140, 141, 206, 211, 229, 240, 242, 251, 258, 266, 271, 276, "…", 840, 885, 909, 917, 937], "ζ = 1/2*": [86, 99, 131, 159, 177, 179, 192, 221, 233, 249, 250, 258, 259, 260, 266, "…", 868, 880, 903, 908, 929], "ζ = 1": [141, 158, 190, 194, 201, 204, 223, 228, 230, 233, 248, 258, 259, 263, 273, "…", 868, 895, 897, 911, 914]}, "(0, ζ, 0)": {"ζ = 0": [0, 0, 0, 102, 108, 140, 140, 206, 211, 229, 241, 241, 251, 258, 267, 270, 276, "…", 846, 885, 909, 917, 950], "ζ = 1/2*": [140, 193, 198, 200, 213, 213, 222, 223, 230, 231, 244, 253, 266, 267, 277, "…", 870, 884, 902, 903, 921], "ζ = 1": [141, 158, 190, 194, 201, 204, 223, 228, 230, 233, 248, 258, 259, 263, 273, "…", 868, 895, 897, 911, 914]}, "(0, 0, ζ)": {"ζ = 0": [0, 0, 0, 102, 108, 140, 140, 206, 211, 229, 240, 242, 251, 258, 266, 271, 276, "…", 840, 885, 909, 912, 934], "ζ = 1/4*": [31, 32, 65, 88, 92, 150, 151, 182, 208, 213, 240, 248, 251, 258, 268, "…", 841, 887, 902, 917, 934], "ζ = 1/2": [59, 59, 64, 67, 124, 131, 158, 159, 205, 205, 240, 250, 252, 258, 270, "…", 841, 892, 894, 920, 933]}}, "density_of_states": {"bin_width_cm-1": 50, "percent_of_modes": [0, 0, 1, 3, 5, 8, 9, 8, 9, 9, 9, 9, 8, 7, 3, 3, 5, 2, 2]}, "mean_frequency_cm-1": 499, "mean_frequency_by_element_cm-1": {"Al": 447, "O": 534}, "debye_temperature_of_the_mean_frequency_K": 958, "widest_gap_cm-1": 0, "zero_point_energy_meV_per_atom": 92.9, "vibrational_free_energy_meV_per_atom": {"50 K": 93, "100 K": 93, "200 K": 89, "298 K": 81, "600 K": 25, "1000 K": -102}, "vibrational_entropy_J_per_K_mol_atoms": {"50 K": 0.1, "100 K": 1.1, "200 K": 5.5, "298 K": 10.8, "600 K": 24.2, "1000 K": 36.0}, "isochoric_heat_capacity_J_per_K_mol_atoms": {"50 K": 0.4, "100 K": 3.0, "200 K": 10.5, "298 K": 15.7, "600 K": 21.9, "1000 K": 23.8}, "isochoric_specific_heat_at_298_K_J_per_g_K": 0.772, "mean_on_site_force_constant_N_per_m": {"Al": 374, "O": 303}, "rms_displacement_along_one_axis_at_298_K_Å": {"Al": 0.056, "O": 0.061}, "rms_displacement_along_one_axis_at_0_K_Å": {"Al": 0.042, "O": 0.049}, "rms_displacement_by_axis_at_298_K_Å": {"Al": {"a": 0.056, "b": 0.055, "c": 0.058}, "O": {"a": 0.061, "b": 0.061, "c": 0.062}}}, "measured": ["Measured on Al2O3 (hexagonal, R-3c): Debye temperature 1030 K.", "Measured on Al2O3 (corundum, R-3c): Debye temperature 1034 K.", "Measured on Al2O3 (α, R-3c): Debye temperature 1045 K (calorimetric, from low-temperature specific heat).", "Measured on Al2O3 (α, R-3c): heat capacity 79.04 J/(mol K).", "Measured on Al2O3 (phase not stated): heat capacity 79 J/(mol K) (single crystal, at 273 or 293 K).", "Measured on Al2O3 (corundum, R-3c): heat capacity 76.5 J/(mol K).", "Measured on Al2O3 (corundum, R-3c): highest zone-centre phonon 751 cm⁻¹ (ceramic, Raman backscattering).", "Measured on Al2O3 (phase not stated): standard entropy 12.5 cal/(mol K) (298 K, heat capacity integration).", "Measured on Al2O3 (hexagonal, R-3c): standard entropy 51 J/(mol K), or 10.2 J/(K·mol of atoms) (298.15 K).", "Measured on Al2O3 (R-3c): standard entropy 50.9 J/(mol K) (298.15 K, evaluated compilation)."], "ground_state": {"method": "r²SCAN", "program": "dft", "energy_above_hull_meV_per_atom": 53, "magnetic_order": "none"}, "notes_on_the_results": {"notes": ["The zone's boundary is listed only where a wave doubles the cell. The softest mode there has 52% of its kinetic energy on Al and 48% on O, and moves the atoms mostly along a.", "The spectrum has no gap wider than 6 cm⁻¹.", "The remaining notes are on the crystal's structure and ground state.", "The crystal lies 53 meV per atom above another structure of this formula, a measured one (COD 2300448) in space group R-3c."]}, "run_times": {"this_property": ["r²SCAN single point (40 atoms, 32 k-points): 15 s on 4 vCPUs (AMD EPYC).", "r²SCAN single point, 305 runs: from 7 s to 36 s (both of those: 40 atoms, 32 k-points) on 16 vCPUs (AMD EPYC), summing to 85 min.", "r²SCAN DFPT permittivity and Born charges with their ground state (40 atoms, 32 k-points, further k-points of its own for the field's response): 25 s on 16 vCPUs (AMD EPYC).", "phonopy, phonon spectrum and thermal properties from given force constants (40 atoms): 21 s on 4 vCPUs (AMD EPYC).", "phonopy, phonon density of states from given force constants (40 atoms): 8 s on 4 vCPUs (AMD EPYC).", "phonopy, phonon dispersion from given force constants (40 atoms): 3 s on 4 vCPUs (AMD EPYC).", "Together these used 23 vCPU-hours."]}}